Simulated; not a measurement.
{"formula": "Sc6Ir7Ga16", "space_group": "Fm-3m", "property": "optical response and colour of a metal", "method": {"name": "r²SCAN", "program": "dft", "known_error": "In our tests on 21 metals, its reflectance near 633 nm missed the measured one by 4 percentage points in the median, but by 19 to 28 in copper, TiN and AuAl₂, and in an earlier test by 38 in VN."}, "notes": ["The spectrum is that of independent particles, without local fields or spin–orbit coupling. The free electrons' damping isn't calculated, but taken as 0.1 eV. The transitions between bands are smeared by 0.1 eV, and their lifetimes, which would smooth peaks and dips, are left out.", "A reflectance is a flat surface's at normal incidence, and the colour is that of its mirror reflection in daylight. They and ε are means over polarisations. The film is free-standing and has that mean ε, and the sunlight is AM1.5G. The sphere is far smaller than the wavelength, and a value for a range is a mean over photon energy.", "The lowest plasmon is taken as the first energy at which ε₁ rises through zero with an ε₂ under 2, or under 5 if that zero is sharp. The strongest peak of energy loss can lie far higher. Over 8 eV ε₁ often grazes zero, so the plasmon can be many eV wide, and another zero could have counted. Its energy hasn't been tested against measurement."], "structure": {"cell": {"a": 12.351}, "sites": [["Sc", "24e", 0.2792, 0, 0], ["Ir", "4a", 0, 0, 0], ["Ir", "24d", 0, 0.25, 0.25], ["Ga", "32f", 0.1244, 0.1244, 0.1244], ["Ga", "32f", 0.3464, 0.3464, 0.3464]], "relaxed_in": "r²SCAN", "starting_structure": "a calculated one from the Materials Project"}, "values": {"unscreened_plasma_energy_of_free_electrons_eV": 2.17, "lowest_plasmon_eV": 16.64, "interband_onset_eV": null, "reflectance_percent": {"450 nm": 44, "550 nm": 52, "633 nm": 51, "650 nm": 51}, "permittivity_at_633_nm": {"ε1": 1.1, "ε2": 18}, "interband_ε2": {"0.5 eV": 82, "0.75 eV": 44, "1 eV": 49, "1.25 eV": 32, "1.5 eV": 22, "2 eV": 18, "3 eV": 9.1, "5 eV": 12}, "colour_CIELAB": {"L*": 77, "a*": -5, "b*": 7, "C*": 9}, "sunlight_absorbed_by_an_opaque_piece_percent": 44, "daylight_through_a_10_nm_film_percent": 26, "absorption_of_a_small_sphere_in_water_um2_per_um3": {"400 to 700 nm": 19, "700 to 1350 nm": 5.6}, "mean_interband_ε2_from_800_to_2500_nm": 44}, "ground_state": {"method": "r²SCAN", "program": "dft", "energy_above_hull_meV_per_atom": 58, "magnetic_order": "none"}, "notes_on_the_results": {"notes": ["The DFT code found the electrons' ground state again for the spectrum, with its own PAW datasets, at the structure that an earlier build had relaxed. The spectrum's ε₁ includes, at each photon energy, the part from the empty bands above those that are summed, and from the atoms' cores where their datasets allow that.", "The mean ε₁ first rises through zero at 0.34 eV, but with an ε₂ of 78 that is too damped to count as a plasmon. The lowest zero that is sharp, or has little loss, is the plasmon at 16.64 eV.", "Up to 8 eV, the mean ε₂ of the transitions between bands has a local peak of 12 at 4.9 eV. It is already over 1 at 0.3 eV, the lowest energy that is looked at, so no onset is given. A clear window, in which it stays under 1 just above the plasmon, is looked for only where the plasmon lies under 5 eV.", "Between 0.5 and 5 eV, a small sphere of it in water absorbs with its most prominent peak at 2.84 eV, where its cross-section for each volume is 29 μm² per μm³ and ε is 0.02 + 9.2i. By 5 eV that cross-section has risen further, to 39. The sphere's plasmon needs ε₁ near −3.5 and a small ε₂.", "ε₁ only grazes zero at the plasmon of 16.64 eV, so a small change in ε₁ would remove that crossing. At energies just above the plasmon it stays under 0.03, and it turns negative again at 17.08 eV. Its widest positive stretch after that is from 17.21 eV to the spectrum's end, at 24.00 eV.", "The remaining notes are on the crystal's structure and ground state.", "Spin–orbit coupling takes the ground state's density of states at the Fermi level from 0.52 to 0.37 per eV per atom. The coupling's change in the states at the Fermi level is only rough, above all near a band's edge, since its tetrahedra aren't corrected for the bands' curvature."]}, "run_times": {"this_property": ["r²SCAN single point with independent-particle optics (29 atoms, 5×5×5 k-mesh, 206 empty bands, k·p interpolation between the k-points): 24 s on 16 vCPUs (Intel Xeon)."]}}